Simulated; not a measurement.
{"formula": "La4O4S3", "space_group": "Amm2", "property": "relaxed structure and formation energy", "method": {"name": "r²SCAN", "program": "dft", "known_error": "On oxides and halides in our tests, it missed measured formation enthalpies by 0.07 eV per atom and volumes by 1% on average. Its competing phases and elements may have used one too. Put on one zero, their energies agreed within 0.13 meV per atom in nine of ten, but about one magnetic run in fifty ended in another state."}, "notes": ["A learned potential took the relaxation's first steps, and DFT finished it. No distortion of lower symmetry was looked for, except any that an order of spins or orbitals brings, so the crystal may be unstable against one.", "The hull is built from a list of measured and predicted phases of these elements, in the same method. Most of those were relaxed by a learned potential and then loosely by DFT, which in a few left the potential's cell as it was.", "A label such as La1 counts that element's sites, in the structure's order.", "The formation energy is relative to double hcp La, O₂ molecules and orthorhombic S₈.", "Our list of phases has no other structure of this formula, so none was compared.", "The gap in r²SCAN is typically 20 to 30% too narrow, by our tests."], "values": {"formation_energy_eV_per_atom": -3.153, "energy_above_hull_meV_per_atom": 1, "cohesive_energy_eV_per_atom": 6.42, "band_gap_eV": 2.67, "gap_is_direct": true, "least_direct_gap_eV": 2.67, "density_g_per_cm3": 5.38, "volume_Å3_per_atom": 20.09, "magnetic_order": "none", "dimensions_of_bonding": 3, "is_polar": true, "nearest_neighbours_Å": {"S–S": 2.15, "La–O": 2.34, "La–S": 3.1}, "neighbours": {"La1": "4 O (2 at 2.34 and 2 at 2.38 Å) and 2 S at 3.12 Å", "La2 and La3": "4 O at 2.37 to 2.44 Å and 4 S at 3.10 to 3.24 Å", "O1": "4 La (2 at 2.34 and 2 at 2.38 Å)", "O2": "4 La (2 at 2.41 and 2 at 2.44 Å)", "O3": "4 La (1 at 2.37, 1 at 2.38 and 2 at 2.41 Å)", "S1": "6 La (2 at 3.12 and 4 at 3.24 Å)", "S2": "1 S at 2.15 Å and 4 La (2 at 3.10 and 2 at 3.15 Å)"}, "shortest_distances_of_other_pairs_Å": {"La–La": 3.77}, "lowest_mixture_of_other_formulas": [{"formula": "LaOS", "space_group": "Cmce", "share_of_atoms": 0.545, "formation_energy_eV_per_atom": -2.9, "structure_is_from": "the Materials Project"}, {"formula": "La2O2S", "space_group": "P-3m1", "share_of_atoms": 0.455, "formation_energy_eV_per_atom": -3.46, "structure_is_from": "the Materials Project"}], "energy_above_that_mixture_meV_per_atom": 1}, "structure": {"cell": {"a": 8.478, "b": 4.038, "c": 12.91}, "sites": [["La", "2a", 0, 0, 0], ["La", "2b", 0.5, 0, 0.0188], ["La", "4c", 0.2349, 0, 0.6938], ["O", "2a", 0, 0, 0.5921], ["O", "2b", 0.5, 0, 0.6209], ["O", "4c", 0.2435, 0, 0.0922], ["S", "2a", 0, 0, 0.3158], ["S", "4c", 0.3732, 0, 0.3573]], "relaxed_in": "r²SCAN", "before_relaxation": {"source": "a calculated one, made by putting other elements into a structure from the Materials Project or the Crystallography Open Database and relaxing it with the learned potential PET-OMat", "space_group": "Amm2", "cell": {"a": 8.487, "b": 4.039, "c": 12.957}, "sites": [["La", "2a", 0, 0, 0], ["La", "2b", 0.5, 0, 0.0177], ["La", "4c", 0.2351, 0, 0.6939], ["O", "2a", 0, 0, 0.5924], ["O", "2b", 0.5, 0, 0.6201], ["O", "4c", 0.2438, 0, 0.0917], ["S", "2a", 0, 0, 0.3167], ["S", "4c", 0.3722, 0, 0.3572]]}}, "notes_on_the_results": {"notes": ["Through its 4 O and 2 S, La1 shares edges with 8 La, and corners with 6 La (La–O/S–La 126 to 141°). Through its 4 O and 4 S, La2 shares faces with 2 La, edges with 6 La, and corners with 6 La. Through its 4 O and 4 S, La3 shares faces with 3 La, edges with 6 La, and corners with 7 La.", "The relaxed crystal is itself among the listed phases, one built by analogy with a form of La₄O₄Se₃.", "No moments survive from a start with parallel spins.", "The band gap is direct, at the zone-boundary point k = (0.5, 0, 0). Here k is in the reciprocal axes of the conventional cell."]}, "run_times": {"relaxation_and_ground_state": ["r²SCAN single point, 2 runs (11 atoms): 20 s (48 k-points, spin-polarised) and 21 s (162 k-points) on 4 vCPUs (AMD EPYC).", "r²SCAN relaxation (11 atoms, 48 k-points, 5 steps): 19 s on 4 vCPUs (AMD EPYC).", "r²SCAN single point with band energies, 3 runs (11 atoms, 48 k-points): from 10 s (bands at 14 k-points) to 28 s (bands at 73 k-points) on 4 vCPUs (AMD EPYC), summing to 53 s.", "Together these used 7.5 vCPU-minutes."]}}